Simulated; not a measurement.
{"formula": "La2IrAu", "space_group": "P2_1/m", "property": "electric field gradients and quadrupole couplings", "method": {"name": "r²SCAN", "program": "dft", "known_error": "These runs use's own PAW data, which differ from the ground state's."}, "notes": ["The gradients are for atoms at rest. Vzz is the tensor's principal value of largest size. A coupling is the size of eQVzz/h, for the isotope's tabulated quadrupole moment Q (Stone, IAEA, INDC(NDS)-0833, 2021). A site's number counts its element's sites in the structure's order.", "Spin–orbit coupling is left out, which can move the gradients at and beside Ir and Au. In our tests it moved some heavy elements' by next to nothing, and Bi's in Bi₂Se₃ by over half."], "caution": "Some of these results are doubtful; see the notes after them.", "values": {"sites": {"La1": {"Vzz_1e21_V_per_m2": -1.59, "asymmetry": 0.0, "isotope": "139La", "quadrupole_coupling_size_MHz": 7.92, "highest_NQR_line_MHz": 1.7}, "La2": {"Vzz_1e21_V_per_m2": -2.47, "asymmetry": 0.86, "isotope": "139La", "quadrupole_coupling_size_MHz": 12.3, "highest_NQR_line_MHz": 2.43}, "Ir": {"Vzz_1e21_V_per_m2": -27.3, "asymmetry": 0.03, "isotope": "191Ir", "quadrupole_coupling_size_MHz": 539, "highest_NQR_line_MHz": 269}, "Au": {"Vzz_1e21_V_per_m2": 23.8, "asymmetry": 0.79, "Vzz_axis": "at 88° to its shortest bond (to Ir)", "isotope": "197Au", "quadrupole_coupling_size_MHz": 315, "highest_NQR_line_MHz": 173}}}, "structure": {"cell": {"a": 6.307, "b": 4.293, "c": 8.227, "beta": 110.56}, "sites": [["La", "2e", 0.2202, 0.25, 0.4485], ["La", "2e", 0.2281, 0.25, 0.9144], ["Ir", "2e", 0.7, 0.25, 0.2929], ["Au", "2e", 0.6732, 0.25, 0.7917]], "relaxed_in": "r²SCAN", "starting_structure": "a calculated one from the Open Quantum Materials Database"}, "ground_state": {"method": "r²SCAN", "program": "dft", "energy_above_hull_meV_per_atom": 21, "magnetic_order": "none"}, "notes_on_the_results": {"notes": ["By Löwdin's projections in the DFT code, Au's d orbitals hold 9.60 electrons, and dxy + dx²−y² − (dxz + dyz)/2 − dz² is 0.00, with z along the axis of Vzz. These counts move charge from anions to cations, so they compare only between sites with like neighbours, and to about 0.03 electron. A positive imbalance makes Vzz more positive, but uneven p orbitals, which aren't counted, often outweigh it.", "The gradient at Au is less sure than the known error says. Those of linear gold(I) were 11 to 38% too small, and those of square-planar gold(III) up to 1.9 mm/s off, most of all where the measured one is near zero.", "The gradient at Ir is less sure than the known error says.", "At La1, La2 and Ir, a coarser mesh of k-points may change the gradient by up to a quarter, or by 0.04 × 10²¹ V/m² where it is small.", "Where the asymmetry is near 1, Vzz's sign and axis say little.", "The remaining notes are on the crystal's structure and ground state.", "The crystal lies 21 meV per atom above another structure of this formula, one from our own calculations in space group C2/m."]}, "run_times": {"this_property": ["r²SCAN single point with electric field gradients (8 atoms, 1,820 k-points): 92 s on 16 vCPUs (Intel Xeon).", "r²SCAN single point with electric field gradients on a coarser k-mesh as a check (8 atoms, 880 k-points): 3.3 min on 4 vCPUs (Intel Xeon).", "r²SCAN single point (8 atoms, 420 k-points): 15 s on 16 vCPUs (AMD EPYC).", "Together these used 42 vCPU-minutes."]}}